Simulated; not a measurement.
{"formula": "Y3AuS6", "space_group": "P-1", "property": "relaxed structure and formation energy", "method": {"name": "r²SCAN", "program": "dft", "known_error": "On compounds other than oxides and halides in our tests, it missed measured formation enthalpies by 0.06 eV per atom and volumes by 1.6% on average. Its competing phases and elements may have used any of our builds. Put on one zero, their energies agreed within 0.13 meV per atom in nine of ten, but about one magnetic run in fifty ended in another state."}, "notes": ["A learned potential took the relaxation's first steps, and DFT finished it. No distortion of lower symmetry was looked for, except any that an order of spins or orbitals brings, so the crystal may be unstable against one.", "The values with spin–orbit coupling rest on a further run, with no atom moved. All the others leave it out.", "The hull is built from a list of measured and predicted phases of these elements, in the same method. Most of those were relaxed by a learned potential and then loosely by DFT, which in a few left the potential's cell as it was.", "In our tests the cohesive energies of 22 transition metals missed by 0.4 eV per atom on average, and a compound carries its elements' errors in proportion.", "A label such as Y1 counts that element's sites, in the structure's order.", "The formation energy is relative to hcp Y (ferromagnetic in r²SCAN, unlike the real metal; the moments lower that metal by about 40 meV per Y atom), fcc Au and orthorhombic S₈.", "Our list of phases has no other structure of this formula, so none was compared."], "values": {"formation_energy_eV_per_atom": -1.766, "energy_above_hull_meV_per_atom": 66, "cohesive_energy_eV_per_atom": 5.12, "band_gap_eV": 0.92, "gap_is_direct": false, "least_direct_gap_eV": 1.04, "density_g_per_cm3": 4.72, "volume_Å3_per_atom": 23.1, "magnetic_order": "none", "formation_energy_with_spin_orbit_eV_per_atom": -1.771, "band_gap_with_spin_orbit_eV": 0.94, "least_direct_gap_with_spin_orbit_eV": 1.06, "dimensions_of_bonding": 3, "is_polar": false, "nearest_neighbours_Å": {"Au–S": 2.37, "Y–S": 2.71}, "neighbours": {"Y1": "6 S (2 at 2.71, 2 at 2.74 and 2 at 2.75 Å) [YS₆ octahedron, angles 75 to 105°]", "Y2": "7 S at 2.75 to 2.87 Å", "Au": "4 S (2 at 2.37 and 2 at 2.38 Å) [AuS₄ square, angles 87 to 93°]", "S1": "1 Au at 2.38 Å and 3 Y (1 at 2.78, 1 at 2.80 and 1 at 2.87 Å)", "S2": "1 Au at 2.37 Å and 3 Y (1 at 2.71, 1 at 2.78 and 1 at 2.87 Å)", "S3": "4 Y (1 at 2.74, 2 at 2.75 and 1 at 2.83 Å)"}, "shortest_distances_of_other_pairs_Å": {"Y–Au": 3.67}, "lowest_mixture_of_other_formulas": [{"formula": "Y2S3", "space_group": "Ia-3", "share_of_atoms": 0.75, "formation_energy_eV_per_atom": -2.408, "structure_is_by_analogy": true}, {"formula": "AuS", "space_group": "C2/m", "share_of_atoms": 0.2, "formation_energy_eV_per_atom": -0.126, "structure_is_from": "our own calculations"}, {"formula": "S", "share_of_atoms": 0.05}], "energy_above_that_mixture_meV_per_atom": 66}, "structure": {"cell": {"a": 4.182, "b": 6.691, "c": 8.486, "alpha": 88.7, "beta": 77.9, "gamma": 84.34}, "sites": [["Y", "1a", 0, 0, 0], ["Y", "2i", 0.3682, 0.5468, 0.2701], ["Au", "1b", 0, 0, 0.5], ["S", "2i", 0.1565, 0.6773, 0.5981], ["S", "2i", 0.172, 0.1694, 0.7052], ["S", "2i", 0.4436, 0.2635, 0.0324]], "relaxed_in": "r²SCAN", "before_relaxation": {"source": "a calculated one from the Open Quantum Materials Database", "space_group": "P-1", "cell": {"a": 4.209, "b": 6.711, "c": 8.487, "alpha": 88.82, "beta": 78.01, "gamma": 84.39}, "sites": [["Y", "1a", 0, 0, 0], ["Y", "2i", 0.3663, 0.5461, 0.2702], ["Au", "1b", 0, 0, 0.5], ["S", "2i", 0.1569, 0.6756, 0.5988], ["S", "2i", 0.1739, 0.172, 0.7061], ["S", "2i", 0.4461, 0.2632, 0.0308]]}}, "notes_on_the_results": {"notes": ["Through its 6 S, Y1 shares edges with 6 Y, and corners with 4 Y (Y–S–Y 115 to 126°) and 2 Au. Through its 7 S, Y2 shares edges with 7 Y and 1 Au, and corners with 2 Y and 3 Au. Through its 4 S, Au shares edges with 2 Y, and corners with 8 Y.", "The Y₂S₃ in the mixture lies 9 meV per atom below a measured form, which is in space group P2_1/m (COD 4030479).", "No moments survive from a start with parallel spins.", "The band gap is indirect, from Γ to the zone-boundary point k = (0, 0.5, 0). The least direct gap lies at the zone-boundary point k = (0, 0.5, 0). Here k is in the reciprocal axes of the conventional cell.", "At its size, the gap in r²SCAN is typically 20 to 40% too narrow, by our tests, and can be under half the real one."]}, "run_times": {"relaxation_and_ground_state": ["The learned potential PET-MAD, first guess at the structure, which DFT may not use (10 atoms): 19 s on 4 vCPUs (AMD EPYC).", "r²SCAN single point, 2 runs (10 atoms): 13 s (60 k-points) and 21 s (48 k-points, spin-polarised) on 4 vCPUs (AMD EPYC).", "r²SCAN single point, 2 runs (10 atoms, 192 k-points): 9 s each on 16 vCPUs (AMD EPYC).", "r²SCAN relaxation (10 atoms, 84 k-points, 5 steps): 10 s on 16 vCPUs (AMD EPYC).", "r²SCAN single point with band energies (10 atoms, 108 k-points, bands at 310 k-points): 15 s on 16 vCPUs (AMD EPYC).", "r²SCAN single point with band energies, 2 runs (10 atoms, 108 k-points): 20 s (bands at 14 k-points) and 22 s (bands at 15 k-points) on 4 vCPUs (AMD EPYC).", "r²SCAN+SOC single point with band energies (10 atoms, 60 k-points, bands at 14 k-points): 11 s on 16 vCPUs (AMD EPYC).", "Together these used 21 vCPU-minutes."]}}